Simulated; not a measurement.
{"formula": "Li7Ba2CuN4", "space_group": "Imm2", "property": "spin–orbit splittings at the band edges", "method": {"name": "r²SCAN with spin–orbit coupling", "program": "dft", "known_error": "In our tests on 11 semiconductors with no atom heavier than tellurium, r²SCAN's split-off energies were typically 5% under the measured ones (in Carrier and Wei, arXiv:cond-mat/0403409), while its gaps are usually too narrow, and its spin splittings have had only one test against measurement (Sakano et al., arXiv:1205.3005)."}, "notes": ["The bands, and so the gap, were made self-consistent with spin–orbit coupling, with no atom moved.", "Coordinates of k are in the reciprocal axes of the conventional cell."], "structure": {"cell": {"a": 3.735, "b": 3.849, "c": 28.437}, "sites": [["Li", "2a", 0, 0, 0], ["Li", "2a", 0, 0, 0.1543], ["Li", "2a", 0, 0, 0.4731], ["Li", "2a", 0, 0, 0.6781], ["Li", "2b", 0, 0.5, 0.4035], ["Li", "2b", 0, 0.5, 0.7207], ["Li", "2b", 0, 0.5, 0.93], ["Ba", "2a", 0, 0, 0.5766], ["Ba", "2b", 0, 0.5, 0.8267], ["Cu", "2b", 0, 0.5, 0.2502], ["N", "2a", 0, 0, 0.3972], ["N", "2a", 0, 0, 0.7527], ["N", "2b", 0, 0.5, 0.0038], ["N", "2b", 0, 0.5, 0.6463]], "relaxed_in": "r²SCAN", "starting_structure": "a calculated one, made by putting other elements into a structure from the Materials Project or the Crystallography Open Database and relaxing it with the learned potential PET-OMat"}, "values": {"r²SCAN_gap_without_the_coupling_eV": 0.58, "r²SCAN_gap_with_the_coupling_eV": 0.57, "valence_top_at": "near k = (0.5, 0.01, 0.39)", "conduction_bottom_at": "near k = (0.49, 0.44, 0.01)", "valence_spin_splitting_meV": 1, "valence_spin_splitting_coefficient_α_eV_Å": "under 0.05", "conduction_spin_splitting_meV": 16}, "ground_state": {"method": "r²SCAN", "program": "dft", "energy_above_hull_meV_per_atom": 10, "magnetic_order": "none"}, "notes_on_the_results": {"notes": ["Without the coupling, neither edge is a threefold level that lies clear of the other bands, so no split-off energy is given.", "Spins at the valence edge: the band's two branches lie within 1 meV of each other. Near the zone-boundary point k = (0.5, 0, 0.5) they have no splitting that is linear in k, or one with a coefficient under 0.05 eV Å. The fit gives about 0.014, which is too small to be resolved here.", "Spins at the conduction edge: the band's two branches lie 16 meV apart. The edge lies 0.094 Å⁻¹ from the zone-boundary point k = (0.5, 0.5, 0), where time reversal makes them meet, and 55 meV lower than the band there. That is more than the splitting, so the edge has been moved by something else, and no linear coefficient describes it. Close to that point the band's branches part by 2αk, with α of 0.78 eV Å along [1 3 0] and 0.16 across it, which doesn't count as the edge's.", "The remaining notes are on the crystal's structure and ground state.", "At its size, the gap in r²SCAN is typically 20 to 40% too narrow, by our tests, and can be under half the real one."]}, "run_times": {"this_property": ["r²SCAN+SOC single point with band energies (14 atoms, 96 k-points, with a search for the band edges over many further k-points): 76 s on 16 vCPUs (Intel Xeon)."]}}